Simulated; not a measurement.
{"formula": "Cs2EuSnCl6", "space_group": "Fm-3m", "property": "band gap", "method": {"name": "HSE06, without phonons or spin–orbit coupling, but for the values that name the coupling", "program": "our DFT code", "known_error": "In our tests on three rock-salt chalcogenides of divalent europium, HSE06's gap was 1 to 1.5 eV narrower than the measured one, and we have no test on its other compounds."}, "notes": ["With divalent europium this gap depends on the code: VASP's is usually about 0.3 eV narrower than our DFT code's.", "That is with the moments along c, and is only an estimate, since a magnet's band edges may be other states in the two methods.", "The remaining notes are on the crystal's structure and ground state.", "r²SCAN can make the volume of a compound of divalent Eu 5% too small.", "r²SCAN puts europium's filled 4f states too high, so the real gap may be much wider than r²SCAN's.", "r²SCAN+rVV10 can choose the wrong magnetic order, or give one to a crystal that really has none."], "structure": {"cell": {"a": 11.136}, "sites": [["Cs", "8c", 0.25, 0.25, 0.25], ["Eu", "4a", 0, 0, 0], ["Sn", "4b", 0.5, 0.5, 0.5], ["Cl", "24e", 0.2501, 0, 0]], "relaxed_in": "r²SCAN+rVV10", "starting_structure": "a calculated one from the Alexandria database"}, "values": {"band_gap_eV": 2.84, "gap_type": "direct", "valence_top_at": "L", "conduction_bottom_at": "L", "least_direct_gap_eV": 2.84, "band_gap_with_spin_orbit_eV": 2.47}, "ground_state": {"method": "r²SCAN+rVV10", "program": "our DFT code", "energy_above_hull_meV_per_atom": 48, "band_gap_eV": 1.0, "band_gap_with_spin_orbit_eV": 0.63, "magnetic_order": "ferromagnetic"}, "notes_on_the_results": {"notes": ["Both edges belong to the majority spin.", "The gap with spin–orbit coupling is HSE06's, less the 0.37 eV that the coupling takes from the gap in r²SCAN+rVV10 on this structure.", "The remaining notes are on the crystal's structure and ground state.", "The spins lie 7.9 Å or more apart and hardly couple, so they would be paramagnetic at all but the lowest temperatures."]}, "run_times": {"this_property": ["Our DFT code, HSE06 single point with band energies (10 atoms, 3×3×3 k-mesh, bands at 3 k-points, spin-polarised): 19 s on 16 vCPUs (AMD EPYC)."]}}